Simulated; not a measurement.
{"molecule": "As(NH2)(NHtBu)2", "what": "How aminobis(tert-butylamino)arsine ionises, takes up an electron and breaks into ions, in the gas", "formula": "C8H22AsN3", "ligands": {"NH2": "amido", "NHtBu": "tert-butylamido"}, "about": "Each species is calculated as one molecule in vacuum, in its lowest form found. Molecules are chosen to fill series, and some have never been made.", "series": ["The ions of M(NH2)(NHtBu)2, in the gas", "The ions of As(NH2)X2, in the gas", "Ions by the loss of NH2 from M(NH2)(NHtBu)2, in the gas", "Ions by the loss of NH2 from As(NH2)X2, in the gas", "Ions by the loss of NHtBu from M(NH2)(NHtBu)2, in the gas", "Ions by the loss of X from As(NH2)X2, in the gas"], "method": {"program": "PySCF 2.15.1, with density fitting. Our own code converges most of its orbitals, by direct minimisation, moves the atoms, and does some of its sums in a faster order.", "structures": "Relaxed in ωB97X-D3(BJ) and def2-TZVP (def2-SVP on C and H past 12 atoms), with core potentials beyond Kr, and with diffuse s and p functions for an anion. Differences of its forces gave the harmonic vibrations. Hirshfeld's charges and spins rest on spherical, spin-restricted Hartree–Fock atoms in their ground configurations, with fractional fillings.", "search": "A neutral's shapes, conformers and spins were searched with the learned potential OrbMol-v2, and then with DFT. Each ion was relaxed in its likely spins, first in def2-SVP, from the neutral's structure, from forms that the potential proposed and, with up to 8 atoms, from stretched and bent ones. It's the lowest form that any start reached, even if its bonds changed. Other isomers weren't searched for, and may lie lower.", "energies": "Differences of single points on those structures, with all electrons and scalar relativity (X2C), in x2c-TZVPPall with diffuse s, p and d functions (on H, x2c-TZVPall with a diffuse s). Each electronic state is the lowest found in ωB97X-D3(BJ), and the other methods start from it. Open shells are unrestricted, and so is a singlet where that was found to lower it. The main method is ωB97M-V, whose VV10 term is added after convergence, and B2GP-PLYP is a double hybrid. Each species has the spin that is lowest in ωB97M-V, unless all three other functionals put another lower. PBE0, and r²SCAN more so, tend to spread a hole or an extra electron too widely, which makes such ions too stable. An anion counts only if it holds its electron, in ωB97M-V and at its own structure, since the energy of one that doesn't depends on the basis.", "shared_terms": "Every method's value includes the same spin–orbit shift, from two-component X2C with Boettger's screening, in a split-valence basis, with 30% exact and 70% non-collinear Slater exchange, whose spin part is scaled where a transition metal's spin would otherwise change. In tests that scaling itself lowered a state by up to 0.14 eV (2% of an ionisation energy), and which states had it isn't recorded. The shift can also miss much of a degenerate level's lowering, which matters most in small radicals of heavy metals. Adiabatic values and thresholds are for 0 K, with the same unscaled zero-point energies. Vertical ones have none. An affinity is positive where the anion lies below the neutral.", "neutrals_whose_search_was_refined_in_PBE0-D3(BJ)_in_dft": ["As(NH2)(NHtBu)2", "As(NHtBu)2", "NH2", "NHtBu"]}, "checks_against_measurements": ["On 58 measured vertical ionisation energies of main-group molecules (all closed-shell, and mostly halides, hydrides and organics), ωB97M-V is off by a mean of 0.14 eV (1.3%), which passes the limit of 3% that was set beforehand, as do its trends. It had no case like this one, so this counts as unchecked.", "On 34 measured adiabatic ionisation energies of main-group molecules (mostly small hydrides, halides and alkyls, and none of Ga, In, Sn or Zn), ωB97M-V is off by a mean of 0.16 eV (1.6%), which passes the limit of 3% that was set beforehand, as do its trends. It had no case like this one, so this counts as unchecked.", "On 16 measured thresholds of dissociative ionisation (of halomethanes, three hydrides and three carbonyls), ωB97M-V is off by a mean of 0.25 eV (2.1%), which passes the limit of 3% that was set beforehand, as do its trends. It had no case like this one, so this counts as unchecked.", "Vertical affinities and the other thresholds have no check of their own."], "check_of_the_search": "120 of these molecules, of up to 25 atoms, were drawn at random and calculated again from other starts, with twice the search. Of 63 main-group ones, 59 kept their ionisation energies and adiabatic affinity within 0.05 eV (about 0.5% of an ionisation energy), and in 1 a value changed by over 0.2 eV or only one search found the ion. Of 57 with a transition metal, 54 kept their ionisation energies and adiabatic affinity within 0.05 eV (about 0.5% of an ionisation energy), and in none a value changed by over 0.2 eV or only one search found the ion.", "check_in_a_second_code": "Psi4 1.11 repeated ωB97M-V's single points for 56 small molecules drawn at random, from its own first guess and with no search for the electronic state. Of 99 adiabatic ionisation energies and affinities, 88 agree within 0.02 eV (about 0.2% of an ionisation energy, or 1% of an affinity), and 9 differ by over 0.1 eV. In 8 of those Psi4's total energies are the higher, as they would be if it stopped in a higher state. The median difference is 0.3 meV. ", "ionisation": {"vertical_ionisation_energy": {"eV": {"ωB97M-V": 7.63, "PBE0-D3(BJ)": 7.31, "r²SCAN-D4": 7.11, "B2GP-PLYP-D3(BJ)": 7.61}, "agreement": "They agree on its sign, and span 0.52 eV (7% of ωB97M-V's).", "of_which_eV": {"spin–orbit": 0.0}}, "adiabatic_ionisation_energy": {"eV": {"ωB97M-V": 7.37, "PBE0-D3(BJ)": 7.1, "r²SCAN-D4": 6.98, "B2GP-PLYP-D3(BJ)": 7.24}, "agreement": "They agree on its sign, and span 0.39 eV (5% of ωB97M-V's).", "of_which_eV": {"zero-point": 0.01, "spin–orbit": 0.0}}, "the_ion's_relaxation_from_the_neutral's_structure_in_ωB97M-V_eV": -0.27, "the_orbital_that_is_emptied_in_ωB97M-V": {"percent_on": {"N 2p": 64, "As 4p": 17, "As 4s": 7, "C 2p": 7}, "rms_radius_Å": 2.1, "without_that_electron_it_is_a": "doublet"}}, "attachment": {"notes": ["At the neutral's structure, As(NH2)(NHtBu)2⁻ isn't bound in these calculations, so no vertical affinity is given.", "No form of As(NH2)(NHtBu)2⁻ was found that holds its electron and lies less than 1 eV above As(NH2)(NHtBu)2, in ωB97X-D3(BJ) and without zero-point energy."]}, "breaking": {"a_threshold_is": "The least energy that an electron has to bring, for two parts at rest in their lowest forms. An ion can appear later than that, since no barrier or rate of breaking is calculated, and attachment happens only at the molecule's resonances, which aren't calculated either. A negative threshold means that the step gives out energy. To break a bond into neutrals or an ion pair, an electron usually has to excite the molecule first, which can take several eV more than the energy given. Only the breaks that are listed were calculated, and another, such as one within a ligand or the loss of H2 or HX, may need less.", "breaks": [{"parts": [{"species": "As(NHtBu)2", "name": "bis(tert-butylamido)arsenic", "spins": {"As(NHtBu)2": "doublet", "As(NHtBu)2⁺": "singlet", "As(NHtBu)2⁻": "singlet"}, "in_ωB97M-V_eV": {"adiabatic ionisation energy": 5.56, "adiabatic electron affinity": 0.87}}, {"species": "NH2", "name": "amino radical", "spins": {"NH2": "doublet", "NH2⁺": "triplet", "NH2⁻": "singlet"}, "in_ωB97M-V_eV": {"adiabatic ionisation energy": 11.11, "adiabatic electron affinity": 0.67}}], "thresholds": [{"bond dissociation energy at 0 K": "As(NH2)(NHtBu)2 → As(NHtBu)2 + NH2", "eV": {"ωB97M-V": 2.97, "PBE0-D3(BJ)": 2.85, "r²SCAN-D4": 2.73, "B2GP-PLYP-D3(BJ)": 2.9}, "agreement": "They agree on its sign, and span 0.24 eV (8% of ωB97M-V's).", "of_which_eV": {"zero-point": -0.21, "spin–orbit": 0.0}}, {"dissociative ionisation": "e⁻ + As(NH2)(NHtBu)2 → As(NHtBu)2⁺ + NH2 + 2 e⁻", "eV": {"ωB97M-V": 8.52, "PBE0-D3(BJ)": 8.4, "r²SCAN-D4": 8.26, "B2GP-PLYP-D3(BJ)": 8.36}, "agreement": "They agree on its sign, and span 0.26 eV (3% of ωB97M-V's).", "of_which_eV": {"zero-point": -0.17, "spin–orbit": 0.0}, "dissociation_energy_of_As(NH2)(NHtBu)2⁺_into_these_in_ωB97M-V_eV": 1.16}, {"dissociative ionisation": "e⁻ + As(NH2)(NHtBu)2 → As(NHtBu)2 + NH2⁺ + 2 e⁻", "eV": {"ωB97M-V": 14.07, "PBE0-D3(BJ)": 13.95, "r²SCAN-D4": 13.81, "B2GP-PLYP-D3(BJ)": 13.99}, "agreement": "They agree on its sign, and span 0.26 eV (2% of ωB97M-V's).", "of_which_eV": {"zero-point": -0.27, "spin–orbit": 0.0}, "dissociation_energy_of_As(NH2)(NHtBu)2⁺_into_these_in_ωB97M-V_eV": 6.7}, {"dissociative attachment": "e⁻ + As(NH2)(NHtBu)2 → As(NHtBu)2⁻ + NH2", "eV": {"ωB97M-V": 2.09, "PBE0-D3(BJ)": 2.08, "r²SCAN-D4": 1.95, "B2GP-PLYP-D3(BJ)": 2.1}, "agreement": "They agree on its sign, and span 0.15 eV (7% of ωB97M-V's).", "of_which_eV": {"zero-point": -0.28, "spin–orbit": 0.0}}, {"dissociative attachment": "e⁻ + As(NH2)(NHtBu)2 → As(NHtBu)2 + NH2⁻", "eV": {"ωB97M-V": 2.3, "PBE0-D3(BJ)": 2.31, "r²SCAN-D4": 2.2, "B2GP-PLYP-D3(BJ)": 2.26}, "agreement": "They agree on its sign, and span 0.11 eV (5% of ωB97M-V's).", "of_which_eV": {"zero-point": -0.22, "spin–orbit": 0.0}}, {"ion pair": "e⁻ + As(NH2)(NHtBu)2 → As(NHtBu)2⁺ + NH2⁻ + e⁻", "eV": {"ωB97M-V": 7.85, "PBE0-D3(BJ)": 7.86, "r²SCAN-D4": 7.73, "B2GP-PLYP-D3(BJ)": 7.72}, "agreement": "They agree on its sign, and span 0.14 eV (2% of ωB97M-V's).", "of_which_eV": {"zero-point": -0.18, "spin–orbit": 0.0}}]}, {"parts": [{"species": "As(NH2)(NHtBu)", "name": "amido(tert-butylamido)arsenic", "spins": {"As(NH2)(NHtBu)": "doublet", "As(NH2)(NHtBu)⁺": "singlet", "As(NH2)(NHtBu)⁻": "singlet"}, "in_ωB97M-V_eV": {"adiabatic ionisation energy": 5.89, "adiabatic electron affinity": 0.75}}, {"species": "NHtBu", "name": "tert-butylaminyl radical", "spins": {"NHtBu": "doublet", "NHtBu⁺": "singlet", "NHtBu⁻": "singlet"}, "in_ωB97M-V_eV": {"adiabatic ionisation energy, to NHtBu⁺ (rearranged)": 4.91, "adiabatic electron affinity": 0.74}, "notes": ["NHtBu⁺ has 1 stretched or broken C–C bond (2.46 Å) and 1 new C–N contact at a bonding distance (1.47 Å).", "In the search's def2-SVP, the lowest form with the neutral's bonds is a triplet 4.4 eV higher, which may not be a minimum."]}], "thresholds": [{"bond dissociation energy at 0 K": "As(NH2)(NHtBu)2 → As(NH2)(NHtBu) + NHtBu", "eV": {"ωB97M-V": 2.77, "PBE0-D3(BJ)": 2.65, "r²SCAN-D4": 2.51, "B2GP-PLYP-D3(BJ)": 2.75}, "agreement": "They agree on its sign, and span 0.26 eV (9% of ωB97M-V's).", "of_which_eV": {"zero-point": -0.15, "spin–orbit": 0.0}}, {"dissociative ionisation": "e⁻ + As(NH2)(NHtBu)2 → As(NH2)(NHtBu)⁺ + NHtBu + 2 e⁻", "eV": {"ωB97M-V": 8.66, "PBE0-D3(BJ)": 8.56, "r²SCAN-D4": 8.41, "B2GP-PLYP-D3(BJ)": 8.59}, "agreement": "They agree on its sign, and span 0.25 eV (3% of ωB97M-V's).", "of_which_eV": {"zero-point": -0.1, "spin–orbit": 0.0}, "dissociation_energy_of_As(NH2)(NHtBu)2⁺_into_these_in_ωB97M-V_eV": 1.29}, {"dissociative ionisation": "e⁻ + As(NH2)(NHtBu)2 → As(NH2)(NHtBu) + NHtBu⁺ (rearranged) + 2 e⁻", "eV": {"ωB97M-V": 7.68, "PBE0-D3(BJ)": 7.59, "r²SCAN-D4": 7.55, "B2GP-PLYP-D3(BJ)": 7.67}, "agreement": "They agree on its sign, and span 0.13 eV (2% of ωB97M-V's).", "of_which_eV": {"zero-point": -0.04, "spin–orbit": 0.0}, "dissociation_energy_of_As(NH2)(NHtBu)2⁺_into_these_in_ωB97M-V_eV": 0.32}, {"dissociative attachment": "e⁻ + As(NH2)(NHtBu)2 → As(NH2)(NHtBu)⁻ + NHtBu", "eV": {"ωB97M-V": 2.02, "PBE0-D3(BJ)": 1.99, "r²SCAN-D4": 1.85, "B2GP-PLYP-D3(BJ)": 2.07}, "agreement": "They agree on its sign, and span 0.22 eV (11% of ωB97M-V's).", "of_which_eV": {"zero-point": -0.18, "spin–orbit": 0.0}}, {"dissociative attachment": "e⁻ + As(NH2)(NHtBu)2 → As(NH2)(NHtBu) + NHtBu⁻", "eV": {"ωB97M-V": 2.04, "PBE0-D3(BJ)": 2.04, "r²SCAN-D4": 1.88, "B2GP-PLYP-D3(BJ)": 2.03}, "agreement": "They agree on its sign, and span 0.16 eV (8% of ωB97M-V's).", "of_which_eV": {"zero-point": -0.2, "spin–orbit": 0.0}}, {"ion pair": "e⁻ + As(NH2)(NHtBu)2 → As(NH2)(NHtBu)⁻ + NHtBu⁺ (rearranged) + e⁻", "eV": {"ωB97M-V": 6.94, "PBE0-D3(BJ)": 6.93, "r²SCAN-D4": 6.89, "B2GP-PLYP-D3(BJ)": 6.99}, "agreement": "They agree on its sign, and span 0.10 eV (1% of ωB97M-V's).", "of_which_eV": {"zero-point": -0.07, "spin–orbit": 0.0}}]}], "notes": ["In ωB97M-V the lowest dissociative ionisation here is e⁻ + As(NH2)(NHtBu)2 → As(NH2)(NHtBu) + NHtBu⁺ (rearranged) + 2 e⁻, at 7.68 eV. It's the lowest in the other methods too.", "Of the thresholds given, the lowest whose ion keeps its own bonds is e⁻ + As(NH2)(NHtBu)2 → As(NHtBu)2⁺ + NH2 + 2 e⁻, at 8.52 eV.", "In ωB97M-V the lowest dissociative attachment here is e⁻ + As(NH2)(NHtBu)2 → As(NH2)(NHtBu)⁻ + NHtBu, at 2.02 eV. Another is lower in B2GP-PLYP-D3(BJ)."]}, "structures": [{"species": "As(NH2)(NHtBu)2", "spin": "singlet", "in_ωB97X-D3(BJ)": {"parts": [{"part": "As", "count": 1, "Hirshfeld_charge_e": 0.31}, {"part": "NH2", "count": 1, "distances_Å": {"As–N": 1.848}, "Hirshfeld_charge_e": -0.11}, {"part": "NHtBu", "count": 2, "distances_Å": {"As–N": 1.849}, "Hirshfeld_charge_e": -0.11}], "angles_degrees": {"N–As–N": [94, 99]}, "zero_point_energy_eV": 8.303, "atoms_Å": "As 0.000 0.000 0.000; N -0.485 0.251 -1.766; H 0.102 -0.284 -2.393; H -1.451 -0.026 -1.907; C -0.474 -2.374 2.380; C -1.312 -2.333 1.090; C -0.640 -3.184 0.006; C -2.718 -2.878 1.373; N -1.469 -0.965 0.573; H -0.937 -1.749 3.160; H 0.543 -1.992 2.195; H -0.386 -3.401 2.770; H -0.555 -4.233 0.330; H 0.378 -2.819 -0.211; H -1.225 -3.148 -0.926; H -3.327 -2.861 0.456; H -3.227 -2.263 2.134; H -2.672 -3.912 1.749; H -2.034 -0.376 1.175; C -0.861 3.599 1.949; C -0.018 2.353 1.647; C 1.412 2.776 1.269; C 0.017 1.446 2.881; N -0.690 1.629 0.553; H -0.919 4.251 1.062; H -0.420 4.184 2.772; H -1.885 3.309 2.228; H 1.399 3.415 0.370; H 2.036 1.895 1.050; H 1.892 3.342 2.083; H -1.001 1.130 3.157; H 0.620 0.542 2.697; H 0.464 1.973 3.738; H -0.769 2.214 -0.273"}}, {"species": "As(NH2)(NHtBu)2⁺", "spin": "doublet", "⟨S²⟩_in_ωB97M-V": 0.76, "starts_relaxed": {"by the learned potential": 38, "by DFT": 2}, "in_ωB97X-D3(BJ)": {"parts": [{"part": "As", "count": 1, "Hirshfeld_charge_e": 0.53, "Hirshfeld_spin": 0.34}, {"part": "NH2", "count": 1, "distances_Å": {"As–N": 1.795}, "Hirshfeld_charge_e": 0.07, "Hirshfeld_spin": 0.14}, {"part": "NHtBu", "count": 2, "distances_Å": {"As–N": 1.797}, "Hirshfeld_charge_e": 0.2, "Hirshfeld_spin": 0.25}], "angles_degrees": {"N–As–N": [102, 104]}, "zero_point_energy_eV": 8.311, "atoms_Å": "As 0.000 0.000 0.000; N -0.172 -0.057 -1.786; H 0.689 -0.047 -2.319; H -0.828 -0.749 -2.130; C -2.653 -2.963 1.099; C -1.236 -2.380 1.027; C -0.560 -2.432 2.402; C -0.399 -3.120 -0.016; N -1.396 -0.967 0.588; H -3.148 -2.916 0.118; H -3.269 -2.414 1.829; H -2.609 -4.014 1.419; H -0.490 -3.471 2.757; H -1.132 -1.858 3.147; H 0.463 -2.022 2.354; H 0.623 -2.709 -0.089; H -0.872 -3.083 -1.009; H -0.295 -4.176 0.270; H -1.988 -0.422 1.209; C -0.968 3.608 1.738; C -0.008 2.424 1.567; C 1.430 2.919 1.360; C -0.087 1.486 2.771; N -0.464 1.691 0.359; H -0.936 4.272 0.861; H -0.677 4.200 2.619; H -2.002 3.260 1.876; H 1.500 3.562 0.469; H 2.122 2.070 1.234; H 1.763 3.507 2.228; H -1.114 1.122 2.931; H 0.588 0.620 2.664; H 0.224 2.021 3.680; H -0.502 2.262 -0.482"}}], "run_times": ["ωB97X-D3(BJ) relaxations of a neutral species, with its vibrations, and its single points in four functionals and with spin–orbit coupling, and its ions at that structure, its Hartree–Fock orbitals and its dipole in small fields, in PySCF, 2 runs (31 to 34 atoms): 2,225 to 2,496 s each on 16 vCPUs (AMD EPYC).", "search over the ions' shapes, conformers and spins, with the learned potential OrbMol-v2, 5 runs (3 to 34 atoms): 16 to 318 s each on 4 vCPUs (AMD EPYC, Intel Xeon).", "ωB97X-D3(BJ) relaxations of a cation, with its vibrations, and its single points in four functionals and with spin–orbit coupling, in PySCF, 2 runs (31 to 34 atoms): 1,930 to 4,598 s each on 16 vCPUs (AMD EPYC).", "ωB97X-D3(BJ) relaxations of an anion, in PySCF (34 atoms): 2,535 s on 16 vCPUs (Intel Xeon).", "ωB97X-D3(BJ) relaxations of an anion, with its vibrations, and its single points in four functionals and with spin–orbit coupling, in PySCF (31 atoms): 2,063 s on 16 vCPUs (AMD EPYC).", "ωB97X-D3(BJ) relaxations of a neutral species, with its vibrations, and its single points in four functionals and with spin–orbit coupling, and its ions at that structure, its Hartree–Fock orbitals and its dipole in small fields, in PySCF, 2 runs (3 to 15 atoms): 36 to 925 s each on 4 vCPUs (AMD EPYC).", "ωB97X-D3(BJ) relaxations of a cation, with its vibrations, and its single points in four functionals and with spin–orbit coupling, in PySCF, 2 runs (3 to 15 atoms): 22 to 662 s each on 4 vCPUs (AMD EPYC).", "ωB97X-D3(BJ) relaxations of an anion, with its vibrations, and its single points in four functionals and with spin–orbit coupling, in PySCF, 2 runs (3 to 15 atoms): 26 to 408 s each on 4 vCPUs (AMD EPYC).", "search over shapes, conformers and spins, with the learned potential OrbMol-v2 (19 atoms): 54 s on 4 vCPUs (AMD EPYC).", "ωB97X-D3(BJ) relaxations of a neutral species, with its vibrations, and its single points in four functionals and with spin–orbit coupling, and its ions at that structure, its Hartree–Fock orbitals and its dipole in small fields, in PySCF (19 atoms): 1,745 s on 8 vCPUs (AMD EPYC).", "ωB97X-D3(BJ) relaxations of a cation, with its vibrations, and its single points in four functionals and with spin–orbit coupling, in PySCF (19 atoms): 947 s on 8 vCPUs (AMD EPYC).", "ωB97X-D3(BJ) relaxations of an anion, with its vibrations, and its single points in four functionals and with spin–orbit coupling, in PySCF (19 atoms): 1,028 s on 8 vCPUs (AMD EPYC)."]}